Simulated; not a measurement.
{"formula": "Pb2B2O5", "space_group": "P1", "property": "point defect", "of": {"defect": "O vacancy", "site": ["O", "1a", 0.9023, 0.4318, 0.407]}, "method": {"name": "HSE06 supercell at one k-point, with the atoms held where r²SCAN left them after a search in PBEsol, and corrected for its size", "program": "VASP 6.6.1, with our DFT code for the band gap and the permittivities, and pydefect 0.10.1 for the correction", "known_error": "Seven anion vacancies' levels were 0.5 eV from measured ones on average."}, "notes": ["In such a compound of Pb, HSE06's gap may be too wide as well as too narrow, and the levels' depths err with it.", "The remaining notes are on the crystal's structure and ground state.", "The gap in r²SCAN is typically 20 to 30% too narrow, by our tests.", "With spin–orbit coupling a gap in r²SCAN is usually too narrow, so it needn't be nearer the real one than the gap without."], "caution": "Some of these results are doubtful; see the notes after them.", "structure": {"cell": {"a": 6.999, "b": 7.243, "c": 7.843, "alpha": 76.39, "beta": 76.63, "gamma": 73.66}, "sites": [["Pb", "1a", 0, 0, 0], ["Pb", "1a", 0.0168, 0.0841, 0.4871], ["Pb", "1a", 0.1926, 0.5564, 0.328], ["Pb", "1a", 0.566, 0.9541, 0.8559], ["Pb", "1a", 0.6642, 0.4707, 0.6621], ["Pb", "1a", 0.7514, 0.4872, 0.1711], ["B", "1a", 0.0431, 0.6396, 0.7983], ["B", "1a", 0.1895, 0.3099, 0.6991], ["B", "1a", 0.2023, 0.3453, 0.0069], ["B", "1a", 0.4906, 0.8596, 0.3942], ["B", "1a", 0.5234, 0.1634, 0.1583], ["B", "1a", 0.53, 0.1572, 0.4825], ["O", "1a", 0.0334, 0.2586, 0.0983], ["O", "1a", 0.0455, 0.1889, 0.7305], ["O", "1a", 0.0782, 0.5215, 0.6735], ["O", "1a", 0.117, 0.562, 0.9557], ["O", "1a", 0.305, 0.266, 0.8427], ["O", "1a", 0.3255, 0.2877, 0.5236], ["O", "1a", 0.3445, 0.3235, 0.1262], ["O", "1a", 0.4699, 0.9702, 0.2272], ["O", "1a", 0.4866, 0.6675, 0.4335], ["O", "1a", 0.5153, 0.9504, 0.5223], ["O", "1a", 0.614, 0.2102, 0.2933], ["O", "1a", 0.6627, 0.1712, 0.5965], ["O", "1a", 0.6709, 0.1463, 0.9938], ["O", "1a", 0.9023, 0.4318, 0.407], ["O", "1a", 0.9314, 0.8271, 0.7695]], "relaxed_in": "r²SCAN", "starting_structure": "a calculated one from the Materials Project"}, "values": {"host_band_gap_eV": 3.76, "stable_charges": [2, 0, -2], "further_charges_may_be_stable": true, "transition_levels": [{"charges": "+2/0", "above_valence_band_eV": 2.45, "below_conduction_band_eV": 1.31}, {"charges": "0/-2", "above_valence_band_eV": 3.35, "below_conduction_band_eV": 0.41}]}, "ground_state": {"method": "r²SCAN", "program": "our DFT code", "energy_above_hull_meV_per_atom": 0, "magnetic_order": "none"}, "notes_on_the_results": {"notes": ["Charges from +2 to −2 were calculated, in a supercell of 108 atoms whose images lie 11.7 Å apart. There, at one mean-value k-point, away from Γ, VASP relaxed 16 defect structures with PBEsol, and then, with r²SCAN, the best at each charge that the defect held. A relaxation stops, often at its first step in the second functional, once it is predicted to gain under 4 meV more in the first or 8 meV in the second, and that gain is counted. One that runs out of steps may have up to 50 meV left. The size correction (after Kumagai and Oba) uses a static permittivity of 10.8 to 16.0 by axis. Of two sites it is on the one that is lowest at a charge of +2, by 0.93 eV in PBEsol. Its other charges were started only there, and on another site its levels may differ. Of the 15 sites that O has, only three were calculated.", "VASP then ran HSE06 on five of the defect's structures and on the perfect cell, with the atoms held. Those are the states that were stable in r²SCAN or might become so, and the hybrid hasn't tested any other charge. The valence-band top is the perfect cell's highest level, moved by r²SCAN's step from its k-point to the true top, and the gap of 3.8 eV is HSE06's by our DFT code. These values leave out spin–orbit coupling, which narrows the ground state's gap by 0.14 eV.", "As the Fermi level rises through the gap, the defect's charge goes from +2 to 0, then −2. (+2/0) lies 2.45 eV above the valence-band top and 1.31 eV below the conduction-band bottom. It takes more than one electron at once (negative U), and there the charge +1 lies 0.17 eV higher. (0/−2) lies 3.35 eV above the valence-band top and 0.41 eV below the conduction-band bottom. It takes more than one electron at once, but there the charge −1 lies 0.04 eV higher, so near that a negative U isn't shown.", "Counting from the valence-band top, the study from r²SCAN's energies, in the same gap, has (+2/0) at 2.45 eV; (0/−1) at 3.31 eV; (−1/−2) at 3.32 eV.", "At a charge of +2, its 4 nearest Pb (at first 2.24 to 2.39 Å away) move by 0.2 to 0.5 Å outwards. At a charge of 0, its 4 nearest Pb (at first 2.24 to 2.39 Å away) move by up to 0.1 Å outwards and 0.2 Å inwards. At a charge of −2, its 4 nearest Pb (at first 2.24 to 2.39 Å away) move by up to 0.3 Å outwards and 0.6 Å inwards.", "It didn't settle on every site, so a lower one may have been missed."]}, "run_times": {"this_property": ["Our DFT code, r²SCAN single point (27 atoms, 36 k-points): 12 s on 16 vCPUs (AMD EPYC).", "Our DFT code, HSE06 single point with band energies (27 atoms, 18 k-points, bands at 4 k-points): 3.3 min on 16 vCPUs (AMD EPYC).", "Our DFT code, r²SCAN single point with band energies (27 atoms, 60 k-points, bands at 4 k-points): 17 s on 16 vCPUs (AMD EPYC).", "Our DFT code, r²SCAN DFPT Γ-point phonons, permittivity and Born charges with their ground state (27 atoms, 36 k-points, further k-points of its own for the field's response): 1.8 min on 16 vCPUs (AMD EPYC).", "pydefect, finite-size charge corrections, 19 runs: 2 to 4 s each on 4 vCPUs, summing to 46 s.", "Its runs, timed or not, include those on the perfect crystal, and the semilocal search for the defect's structures."]}}